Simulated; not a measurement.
{"formula": "Ag5SeF4", "space_group": "I4/m", "property": "electric field gradients and quadrupole couplings", "method": {"name": "r²SCAN", "program": "dft", "known_error": "In our tests on 74 crystals, 83 quadrupole couplings of various elements lay typically 10% from the measured ones, and within 25% four times in five, though small ones can be far off."}, "notes": ["The gradients are for atoms at rest. Vzz is the tensor's principal value of largest size. A site's number counts its element's sites in the structure's order."], "caution": "Some of these results are doubtful; see the notes after them.", "values": {"sites": {"Ag1": {"Vzz_1e21_V_per_m2": -7.9, "asymmetry": 0.0, "Vzz_axis": "along c (towards a neighbouring Se)"}, "Ag2": {"Vzz_1e21_V_per_m2": -2.24, "asymmetry": 0.11, "Vzz_axis": "at right angles to c"}, "Se": {"Vzz_1e21_V_per_m2": -9.32, "asymmetry": 0.0}, "F": {"Vzz_1e21_V_per_m2": 3.1, "asymmetry": 0.46}}}, "structure": {"cell": {"a": 7.904, "c": 5.046}, "sites": [["Ag", "2a", 0, 0, 0], ["Ag", "8h", 0.1956, 0.3802, 0], ["Se", "2b", 0, 0, 0.5], ["F", "8h", 0.0849, 0.6784, 0]], "relaxed_in": "r²SCAN", "starting_structure": "a calculated one from the Alexandria database"}, "ground_state": {"method": "r²SCAN", "program": "dft", "energy_above_hull_meV_per_atom": 17, "magnetic_order": "none"}, "notes_on_the_results": {"notes": ["By Löwdin's projections, Ag1's d orbitals hold 9.85 electrons, and dxy + dx²−y² − (dxz + dyz)/2 − dz² is +0.10, with z along the axis of Vzz; Ag2's d orbitals hold 9.84 electrons, and dxy + dx²−y² − (dxz + dyz)/2 − dz² is +0.06, with z along the axis of Vzz. These counts move charge from anions to cations, so they compare only between sites with like neighbours, and to about 0.03 electron. A positive imbalance makes Vzz more positive, but uneven p orbitals, which aren't counted, often outweigh it.", "At Se and F, a coarser mesh of k-points may change the gradient by up to a quarter, or by 0.04 × 10²¹ V/m² where it is small."]}, "run_times": {"this_property": ["r²SCAN single point with electric field gradients, 2 runs (10 atoms): 14 s (1,215 k-points) and 22 s (2,592 k-points) on 16 vCPUs (AMD EPYC).", "r²SCAN single point (10 atoms, 640 k-points): 28 s on 4 vCPUs (AMD EPYC).", "Together these used 11 vCPU-minutes."]}}